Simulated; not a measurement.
{"what": "Modifying a surface, as before an etch: added HF, on AlN(10-10), with one F on each top Al and one H on each top N", "coverage": "2 HF molecules in the cell, which is 2.2 per nm², or 1/3 for each (1×1) cell of the unreconstructed face", "series": "The coverage changes, through 1, 2, 4, 6 and 8 in the cell.", "method": "Plane-wave PAW DFT in our DFT code, with a smooth cutoff centred on 570 eV, a Γ-centred 2×2 mesh, a dipole correction, and Gaussian smearing of 0.02 eV, extrapolated to zero. Slabs and gases were relaxed in r²SCAN+rVV10. RPBE, rev-vdW-DF2 and HSE06 are single points on the r²SCAN+rVV10 structures and lattice, and of those only rev-vdW-DF2 has dispersion. The cell keeps the untreated lattice, so a modified layer can be strained. Energies have no zero-point, thermal or spin–orbit terms, and none is a barrier. Each slab's energy had a search for lower electronic states, spin-polarised ones included (a lighter one in HSE06). Each gas is the lowest of a few shapes, in each functional's own lowest spin, which needn't be the measured ground state.", "starting_surface": "Al₄₈F₁₂H₁₂N₄₈, over 92.6 Å². The slab was cut from the bulk crystal, with 4 bilayers and the same ending on its back. That and the lowest 2 bilayers are held. The best arrangements from annealing with the learned potential PET-MAD-S were at most 0.01 eV lower in DFT.", "search": "Basin hopping with short anneals, on the learned potentials PET-MAD-XS and PET-MAD-S (1.6), which have no spin, tried 5,447 structures, with the added atoms on the surface, in its bonds and beneath it. From the lowest, 400 more were tried on another learned potential. The lowest structures on like materials and at a neighbouring coverage (after a further search) were also tried here, first on a learned potential. The structure shown was missed by this coverage's own search, and made from the lowest on a material with other elements of the same groups. The surface's own atoms could move, but none was added or lost. A structure didn't count if a molecule had come off (but for a hydride that hydrogen bonds hold), if two like added atoms had bonded, if one lay among the held atoms, or if it stood over 6 Å above the starting top. DFT calculated 21 of them and relaxed 12, with PET-MAD-S choosing the optimiser's steps. The lowest in this cell needn't be the real surface's form, nor one that it can reach.", "known_errors": "This surface's values haven't been checked against measurements. On elemental metals, r²SCAN+rVV10 overbound 14 measured adatoms by a mean 12% of their bonds (0.41 eV), and RPBE erred by 5%. Against nine measured enthalpies of reactions among main-group gases, the bare electronic energies were off by a mean 2% (0.16 eV) in r²SCAN+rVV10, 8% in RPBE, 5% in rev-vdW-DF2 and 2% in HSE06. Against four of tungsten's fluorides, which also lack spin–orbit coupling, r²SCAN+rVV10 overbound by a mean 7% (0.9 eV). Removal energies haven't been checked against measurements, and aren't etch rates. They can jump by several eV between coverages, with how well the hole heals. Of about 1,600 whose remaining atoms another calculation also reached, a fifth were over 10% lower with the rest in its lowest known form. RPBE's removal energies can be far below the others'. In one test each on Si, TiN and HfO₂, relaxing the slabs in RPBE at its own volume raised them by 1, 5 and 19% (up to 0.65 eV), which closed under a fifth of that difference. A second search, twice as hard and from another seed, ended over 0.05 eV a cell above or below the first in 3 of 78 plain overlayers, and in 33 of 76 rebuilt layers. Those 33 differed by a median 3% of the mean reaction energy (0.04 eV), and four by over 10%. On the same structures and one k-point, VASP differed from our DFT code by a mean 0.7% in both 173 reaction energies (0.01 eV) and 100 removal energies (0.03 eV). Lower structures can still have been missed. A rebuilt layer's shift of levels depends on the structure that its search ended in, which all the methods share. In 76 such layers a second search moved it by a mean 22% (0.24 eV) in r²SCAN+rVV10, and by up to 2 eV, with a change of sign. It moved 78 plain overlayers' shifts by a mean 4%, and seven of those by 0.05 to 0.5 eV.", "lowest_structure_in_r²SCAN+rVV10": "Back bonds broken in the cell: 3 (1 of them to the starting surface's bridging OH, NHₓ or F). Added atoms that lie beneath a neighbour, other than H on N, O or a halogen: 0. Atoms other than H, N, O, S and halogens that lie over 1.2 Å from the starting places that they best match: 1 Al (up to 2.9 Å; 1 lifted by over 1.5 Å, and at most 1.7). Still whole: 0 of the 2 HF. New bonds among the surface's own atoms: 1 Al–N.", "reaction_energies_eV (negative is downhill)": [{"reaction": "HF(g) → HF(surface, split or whole)", "mean_from_the_starting_surface": {"r²SCAN+rVV10": -1.11, "RPBE": -0.59, "rev-vdW-DF2": -0.96, "HSE06": -0.83}, "methods_on_its_sign": "they agree", "mean_from_1_to_2_in_the_cell": {"r²SCAN+rVV10": -1.66, "RPBE": -1.04, "rev-vdW-DF2": -1.47, "HSE06": -1.31}}], "taking_off_an_atom": {"about": "The energy to take one atom of the surface into the gas, alone or with ligands from within 5 Å. PET-MAD-S ranked up to 12 unlike atoms that have enough within that reach, mostly with only their own and the nearest others, and DFT relaxed what the easiest of those left behind. That had no further search, so each value is an upper bound on its reaction's energy in this cell. A lone atom was taken from a modified site. Bonds and moves are net changes, since a like atom can drop into the hole. Only these products were tried.", "from_this_surface": [{"leaves_as": "AlF₃(g)", "its_unpaired_electrons_in_r²SCAN+rVV10": 0, "energy_eV": {"r²SCAN+rVV10": 2.88, "RPBE": 1.56, "rev-vdW-DF2": 2.51, "HSE06": 2.22}, "methods_on_the_sign": "they agree", "bonds_cut": {"Al–N": 1}, "its_ligands": "It had 3 of its 3 ligands already.", "atoms_tried": 7, "largest_move_of_the_rest_Å": 0.12}, {"leaves_as": "NH₃(g)", "its_unpaired_electrons_in_r²SCAN+rVV10": 0, "energy_eV": {"r²SCAN+rVV10": 3.07, "RPBE": 2.03, "rev-vdW-DF2": 2.82, "HSE06": 2.75}, "methods_on_the_sign": "they agree", "bonds_cut": {"Al–N": 4, "N–H": 3}, "net_bonds_gained_by_the_rest": {"Al–F": 3, "Al–N": 1}, "its_ligands": "It had none of its 3 ligands, and took 3 from other atoms.", "atoms_tried": 4, "largest_move_of_the_rest_Å": 5.1, "with_the_rest_in_its_lowest_known_form": {"about": "Another calculation reached a lower structure of the remaining atoms, by taking NH₃ off the surface with added HF (2 in the cell), in another structure of that surface. Getting there from this one may take several hops, which weren't calculated.", "energy_eV": {"r²SCAN+rVV10": 1.22, "RPBE": 0.34, "rev-vdW-DF2": 1.07, "HSE06": 0.88}}}]}, "the_modified_layer": {"about": "All in r²SCAN+rVV10, as means over each group. For the surface's own atoms, two numbers are the values before and after the modification. Bonds are judged by distance. A back bond joins two of the starting surface's atoms, other than H and terminal groups, and counts as broken once it's 25% longer or another atom has gone into it. ICOHP (more negative for a stronger covalent bond, and not a bond energy) and the bond order ICOBI come from our DFT code's own, still provisional projection, and compare only between bonds of the same elements. Bader's charges are left out where their basins are in doubt. Löwdin's depend on the projection, and show only trends.", "added_atoms": [{"atoms": "2 F, bonded to 1 Al", "height_over_those_Å": 0.65, "Bader_charge_e": -0.88, "Löwdin_charge_e": -0.54, "F–Al": {"length_Å": 1.657, "ICOHP_eV": -7.45, "ICOBI": 0.61}}, {"atoms": "2 H, bonded to 1 N", "height_over_those_Å": 0.54, "Bader_charge_e": 0.41, "Löwdin_charge_e": 0.31, "H–N": {"length_Å": 1.021, "ICOHP_eV": -9.36, "ICOBI": 0.83}}], "lowest_and_highest_added_atom_over_the_starting_top_Å": [-1.88, 0.83], "mean_distance_to_the_nearest_like_added_atom_Å": {"F": 2.9, "H": 1.96}, "the_surface's_atoms": [{"atoms": "1 lifted Al, bonded to 2 F of the added atoms", "rise_Å": 1.73, "Bader_charge_e": [2.53, 2.59], "change_of_Löwdin_charge_e": 0.26, "back_bonds_an_atom": {"before": 3.0, "kept": 0.0, "broken": 3.0, "new": {"N": 1.0}}}, {"atoms": "2 N, bonded to 1 H of the added atoms", "rise_Å": 0.06, "Bader_charge_e": [-2.29, -1.91], "change_of_Löwdin_charge_e": 0.11, "back_bonds_an_atom": {"before": 3.5, "kept": 2.5, "broken": 1.0}, "kept_back_bonds": {"to": "Al", "length_Å": [1.882, 1.898], "ICOHP_eV": [-5.64, -5.45], "ICOBI": [0.603, 0.57]}}], "broken_back_bonds_in_the_cell": 3}, "levels_eV": {"about": "The edges are the highest filled and lowest empty levels on the mesh, from the vacuum over the top face. The whole slab's are often states of its untreated back, so the upper half's take only levels with a third or more of their weight above about the starting slab's middle, and can jump by 1 eV or more as a level crosses that share. They are a thin slab's, which may be surface states, and aren't the bulk's ionisation energy or electron affinity.", "edges": {"r²SCAN+rVV10": {"before": {"whole_slab": [-8.54, -3.28], "upper_half": [-8.54, -3.28]}, "after": {"whole_slab": [-9.1, -3.8], "upper_half": [-9.1, -3.8]}}, "HSE06": {"before": {"whole_slab": [-9.17, -3.14], "upper_half": [-9.17, -3.14]}, "after": {"whole_slab": [-9.75, -3.68], "upper_half": [-9.75, -3.68]}}}, "rise_of_the_vacuum_level_over_the_held_atoms'_potential": {"r²SCAN+rVV10": 0.56, "RPBE": 0.54, "rev-vdW-DF2": 0.54, "HSE06": 0.58}}, "other_structures": {"others_that_r²SCAN+rVV10_relaxed_to_within_0.01_to_0.2_eV_a_cell": 3, "some_with_other_sites_or_bonds (which needn't be the next lowest)": [{"r²SCAN+rVV10_energy_above_this_one_eV_a_cell": 0.07, "added_atoms": "2 H bonded to 1 N; 1 F bonded to 1 Al; 1 F bonded to 2 Al. Broken bonds of the surface's own: 5. New ones: 2."}, {"r²SCAN+rVV10_energy_above_this_one_eV_a_cell": 1.07, "added_atoms": "2 F bonded to 1 H; 2 H bonded to 1 F. Broken bonds of the surface's own: 0."}]}, "structure": {"about": "Relaxed in r²SCAN+rVV10, in Cartesian Å, and without its 72 deepest atoms.", "cell": [[10.556, 0.0, 0.0], [-4.685, 8.773, 0.0], [0.0, 0.0, 32.0]], "added": ["F 2.97 1.25 14.91", "F 5.53 2.61 14.91", "H 2.41 5.38 13.08", "H 2.29 3.63 12.20"], "others": ["Al 4.03 2.34 14.26", "F 0.44 2.41 14.11", "F 5.96 5.36 14.11", "F 8.33 0.84 14.06", "F -1.81 6.70 14.06", "F 0.86 8.28 14.06", "F 3.23 3.83 13.92", "H 6.92 3.36 13.46", "H 1.58 0.50 13.46", "H 1.67 6.75 13.45", "H -0.87 4.89 13.44", "H 4.63 7.82 13.44", "N 1.97 6.19 12.64", "Al 0.14 2.88 12.55", "Al 5.74 5.87 12.55", "Al -2.12 7.29 12.55", "Al 8.01 1.43 12.55", "Al 5.24 0.06 12.52", "N -0.68 4.57 12.49", "N 4.80 7.49 12.48", "N 1.66 0.17 12.48", "N 7.15 3.10 12.48", "N 4.37 1.71 12.48", "H 3.92 4.50 12.20", "Al 0.36 5.87 11.65", "Al 3.13 7.35 11.65", "Al 8.20 4.40 11.64", "Al 0.00 0.02 11.64", "Al 2.75 1.44 11.62", "Al 5.49 2.90 11.62", "N 9.64 1.66 11.61", "N -3.21 6.07 11.61", "N -0.49 7.54 11.61", "N 6.91 0.21 11.61", "N 4.71 4.62 11.57", "N 1.75 3.04 11.57", "N 0.68 5.34 9.86", "N 3.40 6.79 9.86", "N 6.15 8.25 9.85", "N -2.06 3.87 9.85", "Al -3.51 6.58 9.83", "Al 9.38 2.19 9.83", "Al -0.78 8.04 9.83", "Al 6.65 0.73 9.83", "N 3.01 0.94 9.82", "N 5.76 2.41 9.82", "Al 4.30 5.13 9.81", "Al 1.56 3.66 9.81"]}, "run_times": ["r²SCAN+rVV10 relaxation of the starting surface in our DFT code, with other functionals' single points (120 atoms): 340 s on 16 vCPUs (AMD EPYC).", "r²SCAN+rVV10 relaxations of a gas in our DFT code, with other functionals' single points, 3 runs (2 to 4 atoms): 56 to 1,851 s each on 8 vCPUs (AMD EPYC).", "relaxations with the treatment undone, on the learned potential PET-MAD-S (1.6): 40 s on 16 vCPUs (AMD EPYC 9755).", "HSE06 single points in our DFT code, from r²SCAN+rVV10's states (120 atoms): 634 s on 32 vCPUs (AMD EPYC 9755).", "basin hopping on the learned potentials PET-MAD-XS and PET-MAD-S (1.6), 5 runs (124 atoms): 1,219 to 2,212 s each on 16 vCPUs (AMD EPYC, Intel Xeon).", "random changes to structures, with no calculation, 2 runs: 10 to 12 s each on 4 vCPUs (AMD EPYC).", "relaxations with a learned potential, and not DFT, 5 runs (124 atoms): 1 to 44 s each on one shared H100.", "r²SCAN+rVV10 relaxations of a coverage's candidates in our DFT code, with other functionals' single points, 2 runs (124 atoms): 422 to 5,113 s each on 16 vCPUs (Intel Xeon, Intel Xeon 6975P-C).", "r²SCAN+rVV10 relaxations of the surfaces that products leave behind, in our DFT code, with other functionals' single points (120 atoms): 887 s on 16 vCPUs (Intel Xeon 6975P-C).", "HSE06 single points in our DFT code, from r²SCAN+rVV10's states (124 atoms): 64 s on one H100."]}